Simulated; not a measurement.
{"formula": "Ni2CuSn", "space_group": "Fm-3m", "property": "plasma frequency and Fermi velocity", "method": {"name": "r²SCAN", "program": "The DFT code and BoltzTraP2 26.3.1", "known_error": "In our tests on 28 metals, its plasma frequencies missed the measured ones by 13% in the median and were mostly too high, most of all in the magnets Fe and FeSn, at 1.7 and 2.6 times the measured."}, "notes": ["BoltzTraP2 interpolated the bands from 145 irreducible k-points. The sums over the Fermi surface are at 300 K, without spin–orbit coupling. The plasma frequency is Drude's, unscreened. All electrons are taken to have one mean free path λ, which isn't calculated. Correlations that make electrons heavier are left out.", "The remaining notes are on the crystal's structure and ground state.", "A real form can lie above another if it is made at high pressure or temperature. DFT can also misrank two forms, as r²SCAN puts rutile above anatase, and hcp Co above bcc."], "structure": {"cell": {"a": 5.916}, "sites": [["Ni", "8c", 0.25, 0.25, 0.25], ["Cu", "4a", 0, 0, 0], ["Sn", "4b", 0.5, 0.5, 0.5]], "relaxed_in": "r²SCAN", "starting_structure": "a measured one from the Crystallography Open Database"}, "values": {"plasma_frequency_eV": 6.85, "rms_fermi_velocity_1e5_m_per_s": 6.76, "resistivity_times_mean_free_path_1e-16_ohm_m2": 7.12}, "ground_state": {"method": "r²SCAN", "program": "dft", "energy_above_hull_meV_per_atom": 39, "magnetic_order": "none"}, "notes_on_the_results": {"notes": ["The remaining notes are on the crystal's structure and ground state.", "Another structure of this formula, one from Alexandria in space group Pmmn, lies 7 meV per atom below the crystal."]}, "run_times": {"this_property": ["r²SCAN single point with band energies, 3 runs (4 atoms, 1,024 k-points): from 7 s (bands at 56 k-points) to 9 s (bands at 320 k-points) on 4 vCPUs (AMD EPYC), summing to 23 s.", "BoltzTraP2, band interpolation and Boltzmann transport, 2 runs (4 atoms, 3 bands): 9 s (56 irreducible k-points) and 9 s (145 irreducible k-points) on 4 vCPUs (Intel Xeon).", "Together these used 2.7 vCPU-minutes."]}}